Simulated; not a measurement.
{"formula": "Sr2Ni2Ge2N", "space_group": "C2/m", "property": "relaxed structure and formation energy", "method": {"name": "r²SCAN", "program": "dft", "known_error": "On alloys and other crystals with few anions or none in our tests, it missed measured formation enthalpies by 0.05 eV per atom and volumes by 1.5% on average. Its competing phases and elements may have used any of our builds. Put on one zero, their energies agreed within 0.13 meV per atom in nine of ten, but about one magnetic run in fifty ended in another state."}, "notes": ["A learned potential took the relaxation's first steps, and DFT finished it. No distortion of lower symmetry was looked for, except any that an order of spins or orbitals brings, so the crystal may be unstable against one.", "The hull is built from a list of measured and predicted phases of these elements, in the same method. Most of those were relaxed by a learned potential and then loosely by DFT, which in a few left the potential's cell as it was.", "In our tests the cohesive energies of 22 transition metals missed by 0.4 eV per atom on average, and a compound carries its elements' errors in proportion.", "The states at the Fermi level are averaged over about 0.1 eV.", "Our list of phases has no other structure of this formula, so none was compared."], "structure": {"cell": {"a": 11.501, "b": 3.995, "c": 7.16, "beta": 125.1}, "sites": [["Sr", "4i", 0.4457, 0, 0.1932], ["Ni", "4i", 0.1747, 0, 0.2471], ["Ge", "4i", 0.196, 0, 0.6018], ["N", "2a", 0, 0, 0]], "relaxed_in": "r²SCAN", "before_relaxation": {"source": "a calculated one from the Alexandria database", "space_group": "C2/m", "cell": {"a": 11.497, "b": 4.016, "c": 7.239, "beta": 124.82}, "sites": [["Sr", "4i", 0.4454, 0, 0.192], ["Ni", "4i", 0.1757, 0, 0.2454], ["Ge", "4i", 0.1924, 0, 0.5977], ["N", "2a", 0, 0, 0]]}}, "values": {"formation_energy_eV_per_atom": -0.571, "energy_above_hull_meV_per_atom": 48, "cohesive_energy_eV_per_atom": 4.21, "band_gap_eV": 0.0, "states_at_fermi_level_per_eV_per_atom": 0.45, "unenhanced_sommerfeld_coefficient_mJ_per_K2_per_mol_of_atoms": 1.07, "density_g_per_cm3": 5.58, "volume_Å3_per_atom": 19.23, "magnetic_order": "none", "dimensions_of_bonding": 3, "is_polar": false, "nearest_neighbours_Å": {"Ni–N": 1.75, "Ni–Ge": 2.35, "Sr–N": 2.7}, "neighbours": {"Sr": "2 N at 2.70 Å (95° apart), 5 Ni (2 at 3.15, 2 at 3.29 and 1 at 3.35 Å) and 6 Ge (2 at 3.34, 2 at 3.40 and 2 at 3.49 Å)", "Ni": "1 N at 1.75 Å, 3 Ge (2 at 2.35 and 1 at 2.41 Å) and 5 Sr (2 at 3.15, 2 at 3.29 and 1 at 3.35 Å)", "Ge": "3 Ni (2 at 2.35 and 1 at 2.41 Å), 2 Ge at 3.12 Å and 6 Sr (2 at 3.34, 2 at 3.40 and 2 at 3.49 Å)", "N": "2 Ni at 1.75 Å (180° apart) and 4 Sr at 2.70 Å [NNi₂Sr₄ octahedron, angles 85 to 95°]"}, "shortest_distances_of_other_pairs_Å": {"Ni–Ni": 3.51, "Sr–Sr": 3.63}, "lowest_mixture_of_other_formulas": [{"formula": "SrNi2Ge2", "space_group": "I4/mmm", "share_of_atoms": 0.536, "formation_energy_eV_per_atom": -0.521, "structure_is_from": "the Materials Project"}, {"formula": "Sr3Ge2N2", "space_group": "P2_1/m", "share_of_atoms": 0.25, "formation_energy_eV_per_atom": -0.81, "structure_is_from": "the Materials Project"}, {"formula": "SrNiN", "space_group": "Pnma", "share_of_atoms": 0.214, "formation_energy_eV_per_atom": -0.643, "structure_is_from": "the Materials Project"}], "energy_above_that_mixture_meV_per_atom": 48}, "notes_on_the_results": {"notes": ["The formation energy is relative to fcc Sr (ferromagnetic in r²SCAN, unlike the real metal; the moments lower that metal by about 8 meV per Sr atom), ferromagnetic fcc Ni, diamond Ge and N₂ molecules.", "No lower state came from starting with parallel or opposed spins."]}, "run_times": {"relaxation_and_ground_state": ["The learned potential PET-OMat, first guess at the structure, which DFT may not use (7 atoms): 8 s on 4 vCPUs (Intel Xeon).", "r²SCAN single point, 8 runs (7 atoms): from 6 s (240 k-points, light settings) to 16 s (240 k-points, spin-polarised, light settings) on 4 vCPUs (AMD EPYC), summing to 80 s.", "r²SCAN single point, 5 runs: from 9 s to 11 s (both of those: 14 atoms, 120 k-points, spin-polarised, light settings) on 16 vCPUs, summing to 49 s.", "r²SCAN relaxation (7 atoms, 288 k-points, 7 steps): 9 s on 16 vCPUs (AMD EPYC).", "r²SCAN single point with band energies (7 atoms, 360 k-points, bands at 482 k-points): 15 s on 16 vCPUs (Intel Xeon).", "Together these used 25 vCPU-minutes."]}}